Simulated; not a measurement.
{"material": "amorphous Si₅₃N₂₆H₁₃O₈ at 2.185 g/cm³", "family": "covalent amorphous films", "design": {"base": "Si", "second": "N", "second_percent": 26, "third": "H", "third_percent": 13, "fourth": "O", "fourth_percent": 8, "packing": 85}, "nominal_atomic_percent": {"H": 13.0, "N": 26.0, "O": 8.0, "Si": 53.0}, "method": "One cell of this glass, which learned potentials quenched from the melt and DFT then relaxed. One cell's values scatter about the glass's. Springs hindered gas molecules from forming while it was hot, and O from bonding to C or H. The density is an input. So fast a quench leaves far more dangling bonds than a real film has, and the composition may really crystallise or unmix. VASP then calculated the cells in r²SCAN+rVV10 at one k-point, without spin. A cell counts as relaxed if no force is over 0.15 eV/Å. A learned potential proposes how the ions follow a strain or a field, and directions in which it slides are pinned. That can leave one cell's modulus a fifth too high. The moduli are Voigt's averages, an upper bound. Neighbours are counted within 0.4 Å of the sum of their covalent radii but not across four-membered rings, and their means are over the atoms other than hydrogen. The mean bond length averages each kind of bond's median, and leaves out bonds to hydrogen. The formation energy is from the elements' crystals and molecules, whose runs had their own cutoff and k-meshes, with no correction. The electrons' responses are plain r²SCAN's. The spectrum is of independent electrons on a finer mesh, with the empty bands raised by HSE06's shift. The index is at 633 nm, from ε∞ in a finite field, with that spectrum's dispersion. A defect's absorption can pull a cell's index below √ε∞.", "check_against_measurements": {"summary": "Against measurements on deposited films, at their measured densities, this method's mean error, and its root-mean-square error in a change, were: Young's modulus 15% high and 31% (9 cases, and 4 with no value); index 31% high and 76% (10 cases, and 7 with no value); dielectric constant κ 4% low and 23% (13 cases, and 1 with no value). Over amorphous materials of all sorts, they were 1% high and 2% for 50 bond lengths, and 1% high and 13% for 53 coordination numbers. The index did no better than predicting no change. No formation energy or thermal conductivity was compared.", "properties": {"Young's modulus": {"bar": "missed, with an error in a change of 31%, against a bar of 22% and 143% for predicting no change", "least_change_taken_as_resolved": "37%"}, "dielectric constant κ": {"bar": "missed, with an error in a change of 23%, against a bar of 15% and 40% for predicting no change", "least_change_taken_as_resolved": "27%"}, "mean bond length": {"bar": "missed, with an error in a change of 2.7% among films, against a bar of 2% and 22% for predicting no change", "least_change_taken_as_resolved": "4%"}, "mean coordination number": {"bar": "missed, with an error in a change of 13% (15% among films), against a bar of 10% and 69% for predicting no change", "least_change_taken_as_resolved": "17%"}}, "failed": {"refractive index": "an error in a change of 76%, against a bar of 3.5% and 18% for predicting no change"}}, "atoms_in_the_cell": {"H": 14, "N": 28, "O": 8, "Si": 57}, "density_g_per_cm3": 2.185, "youngs_modulus_gpa": 110.177, "mean_coordination": 3.495, "mean_bond_length_angstrom": 1.988, "formation_energy_ev_per_atom": -0.657, "pressure_gpa": -3.021, "static_dielectric_constant": 9.503, "refractive_index": 2.71, "bulk_modulus_gpa": 64.92, "shear_modulus_gpa": 45.26, "electronic_dielectric_constant": 6.68, "hse06_gap_between_levels_at_gamma_ev": 0.809, "failures": [], "structure_from_the_learned_potential": {"cubic_cell_side_angstrom": 11.751, "positions_angstrom": {"H": [[8.053, 11.202, 7.377], [9.466, 4.696, 2.005], [5.294, 2.369, 0.488], [2.638, 3.883, 0.253], [10.631, 7.403, 10.356], [8.419, 1.748, 11.051], [3.083, 10.749, 8.964], [9.272, 0.936, 5.528], [9.15, 8.941, 10.936], [5.542, 5.611, 6.287], [9.832, 4.115, 8.169], [1.593, 9.552, 10.425], [2.111, 6.536, 5.818], [0.081, 8.645, 6.446]], "N": [[9.062, 1.922, 1.862], [10.785, 9.457, 1.176], [11.437, 3.42, 1.043], [1.695, 3.351, 10.36], [11.488, 1.98, 3.472], [11.594, 10.794, 3.472], [10.763, 10.931, 10.49], [0.957, 1.914, 8.118], [10.62, 3.588, 7.807], [10.001, 0.698, 8.294], [11.276, 7.787, 3.584], [11.523, 4.909, 3.468], [11.643, 5.012, 10.45], [9.702, 0.212, 4.964], [3.03, 4.688, 0.745], [0.194, 9.419, 5.8], [0.721, 3.329, 5.712], [11.11, 6.428, 1.037], [1.485, 0.466, 10.426], [2.162, 3.558, 3.295], [11.028, 2.092, 10.381], [11.419, 0.51, 1.029], [0.659, 0.482, 5.739], [2.631, 6.093, 10.06], [8.341, 11.068, 0.288], [1.279, 5.098, 7.896], [1.742, 10.221, 1.47], [0.58, 10.653, 8.212]], "O": [[7.202, 7.878, 3.873], [7.456, 7.352, 11.668], [9.245, 6.254, 4.374], [9.112, 5.447, 11.114], [5.786, 7.707, 5.977], [9.021, 7.697, 2.128], [11.261, 5.787, 5.962], [9.713, 9.667, 8.249]], "Si": [[10.829, 1.941, 1.86], [7.679, 2.792, 2.626], [8.177, 1.046, 0.592], [11.081, 9.361, 4.32], [2.599, 5.953, 7.097], [8.957, 10.371, 4.935], [5.493, 3.577, 8.493], [11.315, 0.496, 4.392], [3.297, 9.839, 1.491], [7.347, 2.691, 7.248], [5.56, 7.322, 9.241], [1.728, 10.722, 9.543], [2.043, 1.867, 9.527], [6.037, 1.519, 1.467], [4.368, 7.7, 0.982], [4.501, 4.638, 6.655], [10.694, 10.88, 8.76], [3.714, 5.83, 11.407], [5.481, 10.451, 7.36], [3.479, 10.723, 6.072], [6.42, 8.38, 7.361], [9.742, 10.073, 11.637], [8.246, 0.799, 8.22], [1.418, 4.949, 9.62], [0.082, 3.435, 11.108], [10.882, 6.205, 4.411], [6.57, 10.852, 5.117], [7.049, 5.103, 2.122], [6.127, 11.722, 9.339], [3.389, 4.38, 2.397], [3.447, 2.215, 3.156], [7.572, 5.712, 11.639], [4.916, 6.152, 2.778], [1.064, 10.718, 6.53], [6.151, 1.243, 5.834], [4.683, 10.035, 3.978], [11.619, 0.571, 11.063], [0.615, 3.451, 3.976], [4.752, 3.057, 4.923], [10.927, 4.884, 1.853], [0.189, 10.686, 1.778], [6.686, 10.59, 11.557], [5.243, 11.081, 1.661], [3.224, 7.299, 8.885], [0.051, 4.468, 6.847], [7.133, 3.175, 4.914], [4.329, 1.579, 8.818], [5.765, 5.184, 10.209], [1.388, 1.887, 6.45], [8.488, 9.619, 7.116], [11.032, 2.098, 8.609], [3.76, 1.283, 6.496], [10.628, 7.88, 1.913], [6.174, 8.315, 11.283], [8.213, 6.787, 3.207], [5.634, 7.848, 4.347], [10.601, 6.167, 11.132]]}}, "structure_relaxed_by_dft": {"cubic_cell_side_angstrom": 11.751, "positions_angstrom": {"H": [[8.042, 11.199, 7.348], [9.451, 4.692, 2.032], [5.299, 2.406, 0.448], [2.637, 3.839, 0.253], [10.57, 7.417, 10.355], [8.49, 1.701, 11.061], [3.084, 10.737, 9.037], [9.297, 0.984, 5.467], [9.133, 8.917, 10.919], [5.56, 5.598, 6.352], [9.802, 4.082, 8.073], [1.478, 9.571, 10.493], [2.17, 6.53, 5.846], [0.141, 8.618, 6.413]], "N": [[9.035, 1.905, 1.892], [10.778, 9.457, 1.162], [11.4, 3.407, 1.028], [1.67, 3.339, 10.368], [11.497, 1.984, 3.467], [11.621, 10.8, 3.456], [10.725, 10.935, 10.482], [0.972, 1.908, 8.114], [10.636, 3.58, 7.78], [9.997, 0.678, 8.263], [11.268, 7.79, 3.577], [11.529, 4.902, 3.461], [11.623, 5.009, 10.434], [9.75, 0.224, 4.966], [3.043, 4.643, 0.742], [0.216, 9.422, 5.793], [0.751, 3.329, 5.704], [11.096, 6.417, 1.025], [1.453, 0.46, 10.428], [2.164, 3.54, 3.259], [11.008, 2.088, 10.355], [11.386, 0.513, 1.021], [0.722, 0.479, 5.724], [2.61, 6.067, 10.068], [8.33, 11.044, 0.339], [1.286, 5.091, 7.896], [1.717, 10.231, 1.436], [0.583, 10.655, 8.211]], "O": [[7.221, 7.914, 3.854], [7.474, 7.335, 11.635], [9.25, 6.243, 4.343], [9.107, 5.398, 11.13], [5.804, 7.698, 5.951], [9.023, 7.699, 2.108], [11.254, 5.777, 5.955], [9.688, 9.667, 8.275]], "Si": [[10.808, 1.942, 1.865], [7.663, 2.791, 2.67], [8.157, 1.035, 0.601], [11.109, 9.368, 4.313], [2.637, 5.99, 7.162], [8.983, 10.406, 4.95], [5.482, 3.568, 8.519], [11.361, 0.503, 4.391], [3.247, 9.821, 1.252], [7.38, 2.728, 7.291], [5.453, 7.273, 9.202], [1.705, 10.693, 9.577], [2.035, 1.855, 9.542], [5.993, 1.564, 1.466], [4.363, 7.67, 0.894], [4.487, 4.637, 6.691], [10.695, 10.873, 8.755], [3.699, 5.778, 11.375], [5.506, 10.383, 7.403], [3.537, 10.747, 6.095], [6.408, 8.293, 7.381], [9.719, 10.055, 11.628], [8.228, 0.79, 8.235], [1.412, 4.942, 9.621], [0.053, 3.434, 11.092], [10.887, 6.198, 4.402], [6.64, 10.923, 5.225], [7.038, 5.105, 2.112], [6.101, 11.7, 9.382], [3.396, 4.379, 2.397], [3.483, 2.221, 3.188], [7.563, 5.69, 11.63], [4.912, 6.187, 2.749], [1.104, 10.709, 6.535], [6.153, 1.317, 5.874], [4.832, 10.128, 4.018], [11.586, 0.576, 11.054], [0.632, 3.454, 3.971], [4.794, 3.134, 4.914], [10.913, 4.877, 1.849], [0.159, 10.695, 1.759], [6.677, 10.54, 11.636], [5.157, 11.118, 1.684], [3.068, 7.461, 8.943], [0.079, 4.469, 6.838], [7.158, 3.268, 4.957], [4.324, 1.568, 8.864], [5.767, 5.173, 10.201], [1.434, 1.898, 6.451], [8.517, 9.553, 7.114], [11.032, 2.09, 8.584], [3.797, 1.313, 6.553], [10.629, 7.875, 1.896], [6.184, 8.275, 11.215], [8.209, 6.797, 3.188], [5.648, 7.883, 4.326], [10.579, 6.16, 11.113]]}}, "run_times": ["melt and quenches on learned NEPs in LAMMPS, and an anneal on PET-MAD-S 1.6, 6 runs (106 to 112 atoms): 5,525 to 6,458 s each on 4 vCPUs (AMD EPYC).", "r²SCAN+rVV10 relaxation in VASP, 6 runs (106 to 112 atoms): 562 to 1,104 s each on 16 vCPUs (AMD EPYC, Intel Xeon).", "r²SCAN response to a field in VASP, 4 runs (107 to 112 atoms): 725 to 2,804 s each on 16 vCPUs (AMD EPYC, Intel Xeon).", "r²SCAN response to a field in VASP (again, by damped steps, as the Born charges had missed their sum rule), 3 runs (107 to 109 atoms): 2,035 to 4,123 s each on 16 vCPUs (AMD EPYC, Intel Xeon).", "r²SCAN+rVV10 force constants in VASP, 4 runs (107 to 112 atoms): 887 to 996 s each on 16 vCPUs (AMD EPYC).", "r²SCAN+rVV10 elastic constants in VASP, 6 runs (106 to 112 atoms): 732 to 2,238 s each on 16 vCPUs (AMD EPYC, Intel Xeon).", "HSE06 levels in VASP, 4 runs (107 to 112 atoms): 95 to 158 s each on 16 vCPUs (AMD EPYC, Intel Xeon).", "r²SCAN optical spectrum in VASP, 4 runs (107 to 112 atoms): 383 to 828 s each on 16 vCPUs (AMD EPYC, Intel Xeon)."]}